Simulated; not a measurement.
{"formula": "SrGa2SiO6", "space_group": "C2/c", "property": "point defect", "of": {"defect": "Si vacancy"}, "method": {"name": "r²SCAN supercell at one k-point, searched from several starting structures in PBEsol, corrected for its size, and set against HSE06's band edges", "program": "VASP 6.6.1, with our DFT code for the band edges and the permittivity, and pydefect 0.10.1 for the correction"}, "notes": ["Charges from +2 to −4 were calculated, in a supercell of 80 atoms whose images lie 10.8 Å apart. There, at one mean-value k-point, away from Γ, VASP relaxed 29 defect structures with PBEsol, and then, with r²SCAN, the best at each charge that the defect held. A relaxation stops, often at its first step in the second functional, once it is predicted to gain under 4 meV more in the first or 8 meV in the second, and that gain is counted. One that runs out of steps may have up to 50 meV left. The size correction (after Kumagai and Oba) uses a static permittivity of 6.7 to 12.7 by axis.", "Each charge's spin was chosen at a k-point that splits degenerate levels, and in PBEsol unless another came close there, so a higher one may be the true one. Only the nearest neighbours are listed, so longer bonds may be left out.", "The remaining notes are on the crystal's structure and ground state.", "The gap in r²SCAN is typically 20 to 30% too narrow, by our tests."], "caution": "Some of these results are doubtful; see the notes after them.", "values": {"stable_charges": null, "transition_levels": null, "formation_energy_with_fermi_level_at_valence_band_top_eV": null, "formation_energy_with_fermi_level_in_mid_gap_eV": null}, "structure": {"cell": {"a": 10.844, "b": 9.171, "c": 6.293, "beta": 119.79}, "sites": [["Sr", "4e", 0, 0.1854, 0.25], ["Ga", "8f", 0.2015, 0.4411, 0.1553], ["Si", "4e", 0, 0.8126, 0.25], ["O", "8f", 0.0969, 0.2784, 0.9961], ["O", "8f", 0.1022, 0.0854, 0.691], ["O", "8f", 0.1717, 0.4245, 0.4202]], "relaxed_in": "r²SCAN", "starting_structure": "a calculated one from the Alexandria database"}, "ground_state": {"method": "r²SCAN", "program": "our DFT code", "energy_above_hull_meV_per_atom": 60, "magnetic_order": "none"}, "notes_on_the_results": {"notes": ["The band edges are HSE06's, by our DFT code, 4.8 eV apart. Aligned by the mean electrostatic potential, HSE06's valence-band top lies 0.82 eV below r²SCAN's, and its conduction-band bottom 0.38 eV above r²SCAN's, whose gap is 3.62 eV with the supercell's settings. Unless it is said below, a deep level stays put while those edges move, so its depth changes by that edge's shift.", "The defect's levels aren't settled, since at a charge of +2, 0, −1, −2 and −3 the whole cell rearranged. Started from the same rearrangement, the perfect supercell falls by 0.18 eV in PBEsol, so at the search's rough settings the crystal itself isn't stable.", "The study goes on without counting those runs of the defect, so none of the numbers below is settled. That leaves no calculated state at a charge of +2 and −1, though one there may be stable. It may lie far lower, so any formation energy below may be far too high, and any charge beyond those that were calculated is a guess. Started from the distortion around one of the defect's states, the perfect supercell falls by 0.17 eV in PBEsol, and each state's energy may hold a gain of that kind. As the Fermi level rises through the gap, the defect's charge goes from +1 to 0, then −3, then −4. (+1/0) lies 1.13 eV above the valence-band top and 3.70 eV below the conduction-band bottom. (0/−3) isn't settled: at a charge of −1, a state that holds its hole may be missing. The charge of 0 may not be stable at all, since the state at a charge of −1 may lie lower. (−3/−4) lies 3.86 eV above the valence-band top and 0.97 eV below the conduction-band bottom: its hole traps itself on a pair of O that were 3.08 Å apart. That comes from the closed shell's own orbital, counted from the band edge, which avoids the self-interaction that spreads such a carrier. This level moves with that edge, so HSE06's shift is no part of its depth.", "At a charge of −4, one Ga atom nearby moves 1.2 Å towards the site, and then has 4 O at 1.76 to 1.89 Å, while one other Ga atom moves 1.2 Å. At a charge of 0, with two unpaired electrons and 79% of the atoms' spin on two O, one O atom nearby moves 1.2 Å, and then has 2 Ga at 1.86 to 1.91 Å, while 6 other O atoms move 0.6 to 1.2 Å, and two O have formed a bond of 1.27 Å. At a charge of +1, with one unpaired electron and 84% of the atoms' spin on two O, one O atom nearby moves 1.5 Å, and then has 2 Ga at 1.87 to 1.95 Å, while 4 other O atoms move 0.8 to 1.3 Å, and 3 atoms have between them formed 2 O–O bonds of 1.30 to 1.43 Å. At a charge of −3 the defect has the trapped hole. It is shared by two O, which close from 3.08 to 2.46 Å and hold 49% and 41% of its orbital.", "Formation energy, not settled: 5.58 eV with the Fermi level in mid-gap (4.82 eV at the valence-band top and −2.63 eV at the conduction-band bottom), under the conditions of growth that favour the defect most, with a chemical potential, counted from the element at 0 K, of −7.14 eV for Si, in equilibrium with O₂ gas at 1000 K and 1 bar, solid Ga₂O₃ from the Materials Project, solid Sr₂Ga₂SiO₇ (structure by analogy) and solid SrGa₂Si₂O₈ from the Materials Project. Under the conditions that favour it least, it costs 4.52 eV more. Where the energy is below zero, the defect would form until it had moved the Fermi level. These energies put the crystal 60 meV per atom above its competing phases of other formulas, so it is taken as level with them, which narrows the chemical potentials' range or fixes them.", "At a charge of +1 the defect can capture an electron from the conduction-band bottom, which frees 3.70 eV. Its luminescence isn't settled, since its levels aren't, so these numbers are only for information. The atoms then move, by 11.8 amu^½ Å in mass-weighted distance, and give 3.68 eV to phonons, so the emission peaks at 0.02 eV. Of that relaxation, 0.32 eV is the correction for the cell's size, mostly for the ions' polarisation beyond it. The motion and its forces are only those within the cell. By the forces that set off that motion, the phonons' mean energy is 14 meV, and so the Huang–Rhys factor is 273. That makes the band 0.53 eV wide at half its height in the cold, and 1.04 eV at 300 K. The two states' parabolas cross 0.00 eV up, which is the classical barrier to capture without light. Any error in HSE06's gap passes into these energies.", "At a charge of +2, 0, −1, −2 and −3 at least one starting structure didn't settle, or rearranged the whole cell, and is left out. At a charge of −2 or above, the vacancy's holes can bond the anions around it in many ways. So further starting structures brought those anions together, or moved one towards the empty site. The most promising new structures, if any, were also relaxed in r²SCAN, and count where it finds them clearly lower. A still lower one isn't ruled out.", "These further numbers aren't settled. States at a charge of +2, 0, −1, −2 and −3 aren't counted, since the whole cell rearranged. If they are counted, then by r²SCAN's own states, at +2, +1, 0, −1, −2, −3 and −4, without the trapped one, (+2/0) lies 0.65 eV above the valence-band top, the metastable (−1/−2) lies 2.21 eV above the valence-band top, (0/−2) lies 2.27 eV below the conduction-band bottom, (−2/−3) lies 1.66 eV below the conduction-band bottom, (−3/−4) lies 1.36 eV below the conduction-band bottom and the uncounted state at a charge of −1 misses being stable by 0.35 eV. A rearranged cell's energy may include the 0.18 eV that the perfect supercell gains too. The formation energy in mid-gap is then 4.93 eV, under the conditions of growth that favour the defect most."], "on_the_method": {"known_error": "This sort of defect wasn't checked systematically, but donors' levels deeper than 0.1 eV were 0.4 eV from measured ones on average, and anion vacancies' 0.6 eV; formation energies were 0.5 eV off for Schottky and Frenkel pairs, nearly all in halides, and a like calculation of neutral oxygen vacancies was 0.8 eV off."}}, "run_times": {"this_property": ["Our DFT code, r²SCAN single point (20 atoms, 36 k-points): 10 s on 4 vCPUs (AMD EPYC).", "Our DFT code, HSE06 single point with band energies (20 atoms, 3×3×3 k-mesh, bands at 1 k-point): 42 s on 16 vCPUs (AMD EPYC).", "Our DFT code, r²SCAN single point with band energies (20 atoms, 75 k-points, bands at 4 k-points): 16 s on 4 vCPUs (Intel Xeon).", "Our DFT code, r²SCAN DFPT Γ-point phonons, permittivity and Born charges with their ground state (20 atoms, 36 k-points, further k-points of its own for the field's response): 44 s on 16 vCPUs (Intel Xeon).", "pydefect, finite-size charge corrections, 37 runs: 1 to 6 s each on 4 vCPUs (AMD EPYC), summing to 96 s.", "Its runs, timed or not, include those on the perfect crystal, and any on an element, but not those behind its hull of competing phases."]}}